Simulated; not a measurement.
{"formula": "BiGeSbO6", "space_group": "P-31c", "property": "lattice thermal conductivity", "of": {"temperature_K": 600}, "method": {"name": "the phonons' Boltzmann equation with three-phonon, four-phonon and isotope scattering, and wave-like tunnelling between branches, on forces from r²SCAN", "program": "The DFT code, phono3py 4.13 and FourPhonon 1.3, with our own scripts for the force constants", "known_error": "In our test of r²SCAN near 300 K on 44 crystals that are bonded in three dimensions, it lay typically 13% above single crystals' measured values and 50% above polycrystals', and one in ten was off by a factor of 2."}, "notes": ["The crystal is taken as perfectly ordered, and any mixing of its elements on one kind of site, as in a solid solution, would usually lower the conductivity, and greatly if their masses differ widely.", "The conductivity is a mean over directions, for the perfect lattice as it is at 0 K, whether or not that survives to this temperature.", "The force constants were fitted to the forces in 78 randomly displaced supercells, with Born charges found by perturbation theory with r²SCAN.", "The strongest bonds set the cubic forces' share, which says little of a loosely held atom.", "The carriers' medians are weighted by the heat that each mode carries, and that of the free path needn't be the product of the other two. These medians follow whichever modes still carry the heat, so more scattering can raise them.", "Branches are counted from the lowest at each wavevector.", "The phonons' mesh has 405 wavevectors, and a listed mode's share of the heat is that of all its equivalent wavevectors together. The modes nearest Γ also stand for the longer waves that the mesh misses, so their shares, and those of the lowest frequencies, depend on the mesh.", "Tunnelling between branches is in the conductivity, and is left out of the shares of the heat and of the medians.", "Wavevectors q are in the reciprocal axes of the conventional cell.", "The vibrations are calculated without spin–orbit coupling, which can shift them with such heavy atoms.", "The remaining notes are on the crystal's structure and ground state.", "With spin–orbit coupling a gap in r²SCAN is usually too narrow, so it needn't be nearer the real one than the gap without."], "values": {"conductivity_W_per_m_K": 3.3, "conductivity_by_axis_W_per_m_K": {"a": 3.6, "b": 3.6, "c": 2.7}, "isotopically_pure_conductivity_W_per_m_K": 3.3, "conductivity_in_100_nm_grains_W_per_m_K": 2.9, "conductivity_by_axis_within_one_100_nm_grain_W_per_m_K": {"a": 3.1, "b": 3.1, "c": 2.3}, "frequency_below_which_heat_is_carried_in_100_nm_grains_cm-1": {"50%": 91, "90%": 441}, "percent_of_heat_by_the_lowest_three_branches_in_100_nm_grains": 42, "lattice_thermal_diffusivity_mm2_per_s": 1.1, "isochoric_heat_capacity_MJ_per_m3_K": 2.99, "heat_carriers": {"median_free_path_nm": 7.6, "median_speed_km_per_s": 2.4, "median_lifetime_ps": 4.1, "percent_of_heat_capacity_that_carries_half_the_heat": 2.0}, "frequency_below_which_heat_is_carried_cm-1": {"50%": 69, "90%": 371}, "percent_of_heat_by_frequency_cm-1": {"0 to 100": 60, "100 to 200": 17, "200 to 300": 7, "300 to 400": 7, "400 to 500": 4, "500 to 600": 3, "over 600": 3}, "percent_of_heat_by_branch": {"1": 17, "2": 17, "3": 16, "4": 2, "5": 5, "6": 2, "7 to 54": 41}, "modes_that_carry_the_most_heat": [{"branch": 3, "at": "q = (1/9, 0, 0)", "equivalent_wavevectors": 6, "frequency_cm-1": 53, "speed_km_per_s": 5.9, "lifetime_ps": 9.7, "percent_of_heat": 6.5}, {"branch": 2, "at": "q = (1/9, 0, 1/5)", "equivalent_wavevectors": 12, "frequency_cm-1": 33, "speed_km_per_s": 3.4, "lifetime_ps": 14, "percent_of_heat": 5.0}, {"branch": 3, "at": "q = (1/9, 0, 1/5)", "equivalent_wavevectors": 12, "frequency_cm-1": 61, "speed_km_per_s": 5.2, "lifetime_ps": 5.5, "percent_of_heat": 4.6}, {"branch": 1, "at": "q = (1/9, 0, 1/5)", "equivalent_wavevectors": 12, "frequency_cm-1": 31, "speed_km_per_s": 2.7, "lifetime_ps": 18, "percent_of_heat": 4.0}, {"branch": 2, "at": "q = (1/9, 0, 0)", "equivalent_wavevectors": 6, "frequency_cm-1": 31, "speed_km_per_s": 3.4, "lifetime_ps": 12, "percent_of_heat": 2.8}, {"branch": 1, "at": "q = (1/9, 0, 0)", "equivalent_wavevectors": 6, "frequency_cm-1": 22, "speed_km_per_s": 2.4, "lifetime_ps": 25, "percent_of_heat": 2.7}, {"branch": 3, "at": "q = (0, 0, 1/5)", "equivalent_wavevectors": 2, "frequency_cm-1": 33, "speed_km_per_s": 4.9, "lifetime_ps": 20, "percent_of_heat": 2.5}, {"branch": 1, "at": "q = (1/9, 0, 2/5)", "equivalent_wavevectors": 12, "frequency_cm-1": 42, "speed_km_per_s": 2.4, "lifetime_ps": 12, "percent_of_heat": 1.8}], "heat_capacity_weighted_anharmonic_linewidth_percent_of_frequency": 3.1, "cubic_forces_at_classical_thermal_displacements_percent_of_harmonic": 18, "four_phonon_percent_of_heat_carrying_phonons_scattering": 13, "tunnelling_percent_of_conductivity": 18}, "structure": {"cell": {"a": 5.139, "c": 10.026}, "sites": [["Bi", "2b", 0, 0, 0], ["Ge", "2c", "1/3", "2/3", 0.25], ["Sb", "2d", "2/3", "1/3", 0.25], ["O", "12i", 0.0121, 0.378, 0.1433]], "relaxed_in": "r²SCAN", "starting_structure": "a calculated one from the Alexandria database"}, "ground_state": {"method": "r²SCAN", "program": "dft", "energy_above_hull_meV_per_atom": 3, "magnetic_order": "none"}, "notes_on_the_results": {"notes": ["The conductivity would be 14% higher without four-phonon scattering, and 1% lower in the relaxation-time approximation.", "Our own correction for the longest sound waves, which phono3py's mesh samples poorly, gives 10% of the conductivity.", "The grains' walls are taken to scatter every phonon. The conductivity in grains includes 0.60 W/(m K) of tunnelling, which was calculated again with the walls' scattering added to the modes' widths. The values by axis within one grain include tunnelling.", "Tunnelling isn't calculated again for the mean values without four-phonon scattering and with one isotope of each element, but is held at 0.60 W/(m K).", "By the fitted force constants, the lowest optical mode at Γ is 77 cm⁻¹, moving the atoms mostly perpendicular to c, with 99% of its kinetic energy on Bi; and the lowest mode of the waves that double the cell, at M, is 48 cm⁻¹, with 63% of its kinetic energy on Bi, 21% on Sb and 10% on O. A mode can be low because its atoms are heavy, so these shares needn't show which atom is held most loosely.", "A separate calculation of its harmonic spectrum, by frozen waves, found no imaginary mode at its own wavevectors.", "The remaining notes are on the crystal's structure and ground state.", "Without spin–orbit coupling, a wide gap in r²SCAN of an oxide of Bi is typically within about 10% of the measured edge of absorption."]}, "run_times": {"this_property": ["Drawing of randomly displaced supercells: 2 s on 4 vCPUs (AMD EPYC).", "r²SCAN single point, 76 runs: from 7 s (54 atoms, 2×2×2 k-mesh) to 23 s (90 atoms, 2×2×2 k-mesh) on 16 vCPUs (AMD EPYC), summing to 16 min.", "r²SCAN single point, 6 runs (54 atoms, 6 k-points): 17 to 20 s each on 4 vCPUs (AMD EPYC), summing to 1.9 min.", "r²SCAN DFPT permittivity and Born charges with their ground state (18 atoms, 48 k-points, further k-points of its own for the field's response): 27 s on 16 vCPUs (AMD EPYC).", "phono3py and FourPhonon, phonon Boltzmann transport with three-phonon scattering and randomly sampled four-phonon processes, after a fit of force constants to given forces (18 atoms, 405 three-phonon q-points): 2.9 min on 16 vCPUs (Intel Xeon).", "Together these used 5.4 vCPU-hours."]}}